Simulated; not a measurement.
{"formula": "AgZn4Ga", "space_group": "F-43m", "property": "plasma frequency and Fermi velocity", "method": {"name": "r²SCAN", "program": "The DFT code and BoltzTraP2 26.3.1", "known_error": "In our tests on 28 metals, its plasma frequencies missed the measured ones by 13% in the median and were mostly too high, most of all in the magnets Fe and FeSn, at 1.7 and 2.6 times the measured."}, "notes": ["BoltzTraP2 interpolated the bands from 195 irreducible k-points. The sums over the Fermi surface are at 300 K, without spin–orbit coupling. The plasma frequency is Drude's, unscreened. All electrons are taken to have one mean free path λ, which isn't calculated. Correlations that make electrons heavier are left out."], "structure": {"cell": {"a": 7.197}, "sites": [["Ag", "4a", 0, 0, 0], ["Zn", "16e", 0.6254, 0.6254, 0.6254], ["Ga", "4c", 0.25, 0.25, 0.25]], "relaxed_in": "r²SCAN", "starting_structure": "a calculated one from the Alexandria database"}, "values": {"plasma_frequency_eV": 6.91, "rms_fermi_velocity_1e5_m_per_s": 11.1, "resistivity_times_mean_free_path_1e-16_ohm_m2": 11.9}, "ground_state": {"method": "r²SCAN", "program": "dft", "energy_above_hull_meV_per_atom": 97, "magnetic_order": "none"}, "notes_on_the_results": {"notes": ["On their own k-mesh, these sums have 0.23 states per eV and atom at the Fermi level."]}, "run_times": {"this_property": ["r²SCAN single point with band energies, 5 runs (6 atoms, 8×8×8 k-mesh): from 13 s (bands at 35 k-points) to 55 s (bands at 320 k-points) on 4 vCPUs (Intel Xeon), summing to 2.6 min.", "BoltzTraP2, band interpolation and Boltzmann transport, 3 runs (6 atoms, 3 bands): from 6 s (35 irreducible k-points) to 6 s (195 irreducible k-points) on 4 vCPUs (AMD EPYC), summing to 18 s.", "Together these used 12 vCPU-minutes."]}}